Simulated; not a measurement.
{"formula": "MoCrPd6", "space_group": "P4/mmm", "property": "magnetocrystalline anisotropy and orbital moments", "method": {"name": "r²SCAN with spin–orbit coupling, in the projected form, by second variation, summed by tetrahedra", "program": "dft", "known_error": "On 20 ferromagnetic metals in our tests, given their measured structures and orders, it had the measured easy direction for 16 and the anisotropy constant within a factor of two for 10, but another order can reverse its sign. r²SCAN has no unique form for spins that can tilt. On 60 random magnets with small cells, in the DFT code but with smearing, older PAW data and coarser k-meshes, the spin–orbit part in its multicollinear form, which we trust less, differed from the projected form's by a median of 21%, and had the other sign for 6. In the projected form, second variation came within 10% of self-consistent runs for 56 of the 58 of those that had both."}, "notes": ["In the calculated order, spins are opposed in all of the Cr–Cr pairs at 3.90 Å and in none at 5.51 Å. The real crystal's pattern can be another.", "The anisotropy is for 0 K, and includes the dipolar energy. We haven't tested the orbital moments against measurements.", "The remaining notes are on the crystal's structure and ground state.", "r²SCAN puts the magnetic metals Cr, Fe and Co too low in energy beside many of their compounds, so one that has been made can seem unstable, most of all where that element is among its competing phases.", "r²SCAN can give a metal moments that are too large, or that the real one lacks, and can choose the wrong order."], "caution": "Some of these results are doubtful; see the notes after them.", "structure": {"cell": {"a": 3.897, "c": 7.825}, "sites": [["Mo", "1a", 0, 0, 0], ["Cr", "1b", 0, 0, 0.5], ["Pd", "1c", 0.5, 0.5, 0], ["Pd", "1d", 0.5, 0.5, 0.5], ["Pd", "4i", 0, 0.5, 0.2439]], "relaxed_in": "r²SCAN", "starting_structure": "a calculated one from the Alexandria database"}, "values": {"anisotropy_constant_MJ_per_m3": -0.13, "anisotropy_energy_meV_per_magnetic_atom": -0.096, "easy_plane_at_right_angles_to": "c", "direction_is_clear_of_the_k_point_error": true, "orbital_moments_μB": {"spins along c": {"Mo": 0.003, "Cr": 0.003}, "spins along a": {"Mo": -0.007, "Cr": 0.006}}}, "ground_state": {"method": "r²SCAN", "program": "dft", "energy_above_hull_meV_per_atom": 21, "magnetic_order": "antiferromagnetic"}, "notes_on_the_results": {"notes": ["Spin–orbit coupling is added to the collinear state by second variation. In r²SCAN the spin moments within atomic spheres are Mo ±0.89, Cr ±3.58 μB. The magnetic atoms are taken to be those of Cr.", "The spins lie in the plane at right angles to c. Along c they cost 0.096 meV per magnetic atom more, so K = −0.129 MJ/m³, to within about 0.064 from the k-points and how they are summed.", "In meV per magnetic atom, the energy along a less that along c is made of −0.015 from spin–orbit coupling in second variation with smearing, −0.095 from removing the smearing and +0.015 from the dipolar fields between the atoms (without a sample's shape). Half the change in each element's spin–orbit energy is Mo −0.164, Cr +0.079, Pd +0.098. That splits what two elements cause together equally between them, and would add up to the first part if second order were exact. The shares leave out what removing the smearing adds, so they are at best a rough guide to which element causes the anisotropy.", "Orbital moments are means over a site's atoms, projected on orthogonalised (Löwdin) atomic orbitals, in second variation, and positive where parallel to the atom's spin.", "The elements' parts nearly cancel, so second variation may be far off a self-consistent result.", "The dipolar part is summed over the spin density of the run without spin–orbit coupling. It leaves out each atom's field on itself, taking an atom to be all the points that lie nearest to it.", "In its projected form, r²SCAN sees the spin density only along the direction that is being tested, so a tilt of the spins away from that direction has no exchange field.", "By the DFT code's own check, second variation's spin–orbit part may be off even in sign, through terms of higher order in the coupling or too coarse a k-mesh.", "The finest k-mesh has 6,615 points. The directions' energies are summed on it by tetrahedra, which have no smearing but converge more slowly with the k-mesh. The density, the spin and orbital moments and the elements' shares have a Gaussian smearing of 0.1 eV. The PAW data and the cutoff, of 528 eV, are the defaults of the DFT code."]}, "run_times": {"this_property": ["r²SCAN single point (16 atoms, 245 k-points, spin-polarised): 36 s on 8 vCPUs (Intel Xeon).", "NumPy and SciPy, dipolar sum over the spin density: 7 s on 8 vCPUs (Intel Xeon).", "r²SCAN single point with force-theorem magnetic anisotropy, continued from the converged state, 2 runs (16 atoms, 245 k-points, spin-polarised): 8.5 min (1,960-point k-mesh for the non-self-consistent bands) and 17 min (6,615-point k-mesh for the non-self-consistent bands) on 8 vCPUs (Intel Xeon).", "Together these used 3.5 vCPU-hours."]}}